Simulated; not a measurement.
{"formula": "ZrPt6Zn5", "space_group": "Cmmm", "property": "optical response and colour of a metal", "method": {"name": "r²SCAN", "program": "dft", "known_error": "In our tests on 21 metals, its reflectance near 633 nm missed the measured one by 4 percentage points in the median, but by 19 to 28 in copper, TiN and AuAl₂, and in an earlier test by 38 in VN."}, "notes": ["The spectrum is that of independent particles, without local fields or spin–orbit coupling. The free electrons' damping isn't calculated, but taken as 0.1 eV. The transitions between bands are smeared by 0.1 eV, and their lifetimes, which would smooth peaks and dips, are left out.", "A reflectance is a flat surface's at normal incidence, and the colour is that of its mirror reflection in daylight. They and ε are means over polarisations. The film is free-standing and has that mean ε, and the sunlight is AM1.5G. The sphere is far smaller than the wavelength, and a value for a range is a mean over photon energy.", "The lowest plasmon is taken as the first energy at which ε₁ rises through zero with an ε₂ under 2, or under 5 if that zero is sharp."], "values": {"unscreened_plasma_energy_of_free_electrons_eV": 4.98, "least_unscreened_plasma_energy_over_polarisations_eV": 3.21, "polarisation_of_plasmon_and_onset": "along c", "lowest_plasmon_eV": null, "interband_onset_eV": null, "reflectance_percent": {"450 nm": 53, "550 nm": 54, "633 nm": 55, "650 nm": 54}, "permittivity_at_633_nm": {"ε1": 1.8, "ε2": 23}, "interband_ε2": {"0.5 eV": 38, "0.75 eV": 33, "1 eV": 29, "1.25 eV": 32, "1.5 eV": 23, "2 eV": 23, "3 eV": 16, "5 eV": 8.5}, "colour_CIELAB": {"L*": 79, "a*": 0, "b*": 1, "C*": 1}, "sunlight_absorbed_by_an_opaque_piece_percent": 41, "daylight_through_a_10_nm_film_percent": 21, "width_of_hyperbolic_range_eV": 0.0, "absorption_of_a_small_sphere_in_water_um2_per_um3": {"400 to 700 nm": 13, "700 to 1350 nm": 5.0}, "mean_interband_ε2_from_800_to_2500_nm": 31}, "structure": {"cell": {"a": 4.083, "b": 12.127, "c": 7.206}, "sites": [["Zr", "2a", 0, 0, 0], ["Pt", "4l", 0, 0.5, 0.2572], ["Pt", "8n", 0, 0.1687, 0.2577], ["Zn", "2d", 0, 0, 0.5], ["Zn", "4i", 0, 0.3264, 0], ["Zn", "4j", 0, 0.3366, 0.5]], "relaxed_in": "r²SCAN", "starting_structure": "a calculated one from the Alexandria database"}, "ground_state": {"method": "r²SCAN", "program": "dft", "energy_above_hull_meV_per_atom": 18, "magnetic_order": "none"}, "notes_on_the_results": {"notes": ["The free electrons' plasma energy is 4.98 eV (4.8 along a, 3.2 along b and 6.4 along c). The plasmon is given for light polarised along c, where the crystal conducts best. That polarisation's ε₁ first rises through zero at 1.83 eV, but with an ε₂ of 17 that is too damped to count as a plasmon. That polarisation has no plasmon up to 24 eV.", "For light polarised along c, the ε₂ of the transitions between bands is already over 1 at 0.3 eV, the lowest energy that is looked at, so no onset is given.", "At 633 nm, by axis, ε is 6.9 + 21i along a, 0.20 + 29i along b and −1.7 + 21i along c. Depending on the polarisation, it reflects 50% along a, 59% along b and 56% along c, a contrast of 9 points.", "The absorption of a small sphere of it in water has no strong, clear peak between 0.5 and 5 eV, but rises to 56 μm² per μm³ by 5 eV. The sphere's plasmon needs ε₁ near −3.5 and a small ε₂.", "From 0.48 eV to 1.82 eV, ε₁ is negative for one polarisation and positive for another, and that is the widest of several such stretches. But to count as hyperbolic it has to be larger in size than ε₂ in both, and no such range is 0.05 eV wide. Within that stretch it comes nearest at 1.03 eV, where ε is −4.7 + 26i along a, 25 + 30i along b and −31 + 37i along c."]}, "run_times": {"this_property": ["r²SCAN single point with independent-particle optics (12 atoms, 324 k-points, 182 bands, k·p interpolation between the k-points): 5.7 min on 4 vCPUs (Intel Xeon)."]}}